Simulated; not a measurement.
{"formula": "Rh2CrGe", "space_group": "I4/mmm", "property": "band gap", "method": {"name": "HSE06, without phonons or spin–orbit coupling", "program": "dft", "known_error": "In our tests HSE06 closed several narrow gaps, of up to 0.3 eV, and an optical one of 0.75 eV. A zero can also be false where the real crystal has a lower symmetry."}, "notes": ["The remaining notes are on the crystal's structure and ground state.", "r²SCAN can give a metal moments that are too large, or that the real one lacks, and can choose the wrong order."], "structure": {"cell": {"a": 3.938, "c": 7.015}, "sites": [["Rh", "4d", 0, 0.5, 0.25], ["Cr", "2a", 0, 0, 0], ["Ge", "2b", 0, 0, 0.5]], "relaxed_in": "r²SCAN", "starting_structure": "a calculated one from the Alexandria database"}, "values": {"band_gap_eV": 0.0}, "ground_state": {"method": "r²SCAN", "program": "dft", "energy_above_hull_meV_per_atom": 0, "band_gap_eV": 0.0, "magnetic_order": "antiferromagnetic"}, "run_times": {"this_property": ["HSE06 single point with band energies (8 atoms, 128 k-points, bands at 6 k-points, spin-polarised): 35 s on 16 vCPUs (AMD EPYC).", "HSE06 single point (8 atoms, 128 k-points, spin-polarised): 23 s on 16 vCPUs (AMD EPYC).", "Together these used 15 vCPU-minutes."]}}